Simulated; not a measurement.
{"formula": "Mg2MnNbO6", "space_group": "P1", "property": "orbital make-up of the electronic states", "method": {"name": "r²SCAN+U (U = 1.7 eV on Mn), with Löwdin's projections of the states", "program": "our DFT code", "known_error": "In our tests on eleven compounds of Cr to Ni, VASP's U, which acts on other orbitals than our DFT code's, gave the d states 1 to 9 points more of the valence edge, in one made the lowest empty state another band's, and moved the d states' centre up by up to 0.4 eV and the anion's p down by up to 0.6 in the five where those were compared, while another choice of orbitals often changes a share by 10 to 60% of itself."}, "notes": ["Our DFT code projects the states on free atoms' orbitals, made orthogonal by Löwdin's method, and our own script averages over energy, so counts and shares are approximate.", "A shell's centre is the mean energy of the middle 80% of its filled states, over all its element's atoms, and its marks are the means around their 10% and 90% points. Its count includes its share of the bonds, so a formally empty shell has one too.", "What a shell has below the lowest energy that is counted, as in the 2s bands of N, O and F, is left out, so its count can be short.", "Energies are from the valence-band top, and states are counted down to −12 eV. A shell may have gaps between its marks, so its centre is a mean and needn't be a level. Weight in a distant band can pull a mark far out, and the centre too.", "The U lowers the filled states of the shell that it acts on and raises the empty ones, so these figures depend on its size.", "The shares of the highest filled and the lowest empty state are means over any states that are degenerate with them. Those within 0.3 eV can differ, since a flatter band nearby can outweigh that state.", "The rest of the states lies in shells that aren't named, such as most elements' outer s, or in no orbital, as between the atoms. Most metals' empty p shells aren't projected on, so their neighbours' counts and shares take in part of that weight.", "The remaining notes are on the crystal's structure and ground state.", "In our tests on oxides, the gap in r²SCAN with a U missed measured ones by 0.5 eV on average, and was about as often too wide as too narrow.", "r²SCAN+U can choose the wrong magnetic order, or give one to a crystal that really has none."], "caution": "The crystal's structure or ground state is in some doubt; see the notes after the results.", "values": {"filled_shells": {"Mn 3d": {"electrons_per_atom": 4.9, "centre_eV": -3.63, "lower_mark_eV": -5.8, "upper_mark_eV": -0.9}, "Nb 4d": {"electrons_per_atom": 2.5, "centre_eV": -4.73, "lower_mark_eV": -6.0, "upper_mark_eV": -2.5}, "O 2p": {"electrons_per_atom": 5.1, "centre_eV": -3.22, "lower_mark_eV": -5.5, "upper_mark_eV": -1.4}}, "shares_within_0.3_eV_of_the_valence_band_top_percent": {"O 2p": 54, "Mn 3d": 36, "Nb 4d": 5, "the rest": 5}, "shares_within_0.3_eV_of_the_conduction_band_bottom_percent": {"Mn 3d": 48, "O 2p": 33, "Nb 4d": 13, "the rest": 7}, "shares_of_the_highest_filled_state_percent": {"O 2p": 57, "Mn 3d": 37, "Nb 4d": 2, "the rest": 4}, "shares_of_the_lowest_empty_state_percent": {"Mn 3d": 49, "O 2p": 31, "Nb 4d": 14, "the rest": 6}}, "structure": {"cell": {"a": 5.053, "b": 5.159, "c": 5.419, "alpha": 62.55, "beta": 89.64, "gamma": 61.61}, "sites": [["Mg", "1a", 0, 0, 0], ["Mg", "1a", 0.5013, 0.0086, 0.4863], ["Mn", "1a", 0.7852, 0.4325, 0.3635], ["Nb", "1a", 0.2866, 0.4274, 0.8632], ["O", "1a", 0.0676, 0.5264, 0.1635], ["O", "1a", 0.2127, 0.8783, 0.6967], ["O", "1a", 0.3905, 0.9503, 0.156], ["O", "1a", 0.5785, 0.2543, 0.6592], ["O", "1a", 0.6883, 0.2482, 0.1701], ["O", "1a", 0.9133, 0.5272, 0.6502]], "relaxed_in": "r²SCAN+U (U = 1.7 eV on Mn)", "starting_structure": "a calculated one from the Alexandria database"}, "ground_state": {"method": "r²SCAN+U", "program": "our DFT code", "energy_above_hull_meV_per_atom": 48, "magnetic_order": "antiferromagnetic"}, "notes_on_the_results": {"notes": ["The remaining notes are on the crystal's structure and ground state.", "The electrons with a U may settle in several states, and this is the lowest that a search found in this cell."]}, "run_times": {"this_property": ["Our DFT code, r²SCAN+U single point with density of states (20 atoms, 90 k-points, 1,092-point k-mesh for the density of states, spin-polarised): 9.6 min on 16 vCPUs (AMD EPYC)."]}}